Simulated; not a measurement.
{"reaction": "SiH3Et → SiH2 + C2H6", "what": "Reductive elimination of H–Et from ethylsilane, in the gas", "ligands": {"Et": "ethyl"}, "about": "Each species is calculated as one uncharged molecule in vacuum, in its lowest form found, whatever its form in a real solid, liquid or vapour. Molecules are chosen to fill series, and some have never been made.", "series": ["Reductive elimination of H–Et from MH3Et, in the gas", "Reductive elimination of H–X from SiH3X, in the gas"], "method": {"program": "The DFT code, in Gaussian basis sets, with all electrons and scalar relativity (X2C).", "structures": "Shapes, conformers and spins were searched with the learned potential OrbMol-v2. The lowest few of each spin were then relaxed in PBE0-D3(BJ), which also gave the harmonic vibrations. That used x2c-TZVPPall on C and H, and the energies' basis on other atoms.", "energies": "Single points on those structures, each with a search for lower electronic states, in x2c-TZVPPall (quadruple zeta from K on) with added diffuse functions, and with no counterpoise correction. Open shells are unrestricted, and so is a singlet where that lowers it. Each species has the spin that is lowest in ωB97M-V, which is the main method. ωB97M(2) is a double hybrid.", "CCSD(T)": "On restricted Hartree–Fock orbitals, in x2c-TZVPPall, plus MP2's change on going to x2c-QZVPPall with added diffuse functions. Hf to Hg instead have cc-pwCVTZ-PP and cc-pwCVQZ-PP, with core potentials. The valence is correlated, with any shells just under it, and the rest is frozen. It isn't extrapolated to a complete basis.", "thermal_terms": "An ideal gas at 1 bar, of rigid rotors with PBE0-D3(BJ)'s unscaled harmonic vibrations. The entropy of modes under about 100 cm⁻¹ is damped by Grimme's formula. Only one conformer counts, so entropies and free energies of floppy molecules are rough. All the methods share these terms, and the spin–orbit shift.", "charges_and_bond_orders": "Intrinsic charges and spin populations come from the DFT code's own form of intrinsic atomic orbitals, and bond orders are Wiberg–Mayer indices in similar orbitals.", "spin_orbit_coupling": "Only degenerate radicals' first-order lowering is counted, from their PBE0 orbitals, or for a free atom from the DFT code's built-in PBE atom."}, "check_against_measurements": "On 16 measured enthalpies of reductive elimination (of H2, CH4, SiH4 or a halogen, mostly from groups 13 and 14), ωB97M-V is off by a mean of 11 kJ/mol (3.7%), and passes the marks that were set beforehand. Its changes between like molecules are 14% off, and 16 of the 16 clear ones have the right sign. The other methods' mean errors are PBE0-D3(BJ) 2.6% on 17, r²SCAN-D4 5.1% on 17, ωB97M(2) 2.3%, CCSD(T) 2.1% on 17. Cases that the two ωB97M functionals were probably fitted to don't count for those.", "check_of_the_search": "Of 139 random reactions that were searched again, with 2.5 times the effort and other random starts, 0 of 263 species and 2 of 32 saddles came out over 4 kJ/mol lower. The largest fall in a barrier was 41 kJ/mol (13%). The reaction enthalpies moved by a mean of 0.1 kJ/mol (0.04%). That leaves out 1 whose repeat hadn't ended.", "products_less_reactants": {"enthalpy_at_298_K_kJ_per_mol": {"ωB97M-V": 216.8, "PBE0-D3(BJ)": 232.0, "r²SCAN-D4": 237.8, "ωB97M(2)": 220.8, "CCSD(T)": 217.3}, "agreement": "The 5 values agree on its sign. They span 21 kJ/mol, or 10% of ωB97M-V's.", "its_parts_kJ_per_mol": {"ωB97M-V electronic energy": 221.0, "spin–orbit shift": 0.0, "PBE0-D3(BJ) zero-point energy": -9.1, "heating to 298 K": 4.9}, "PBE0-D3(BJ)_entropy_at_298_K_J_per_mol_K": 137, "ωB97M-V_Gibbs_energy_at_1_bar_kJ_per_mol": {"298 K": 176, "500 K": 148, "700 K": 121}, "D3(BJ)_dispersion's_part_of_PBE0's_value_kJ_per_mol": 7.1}, "barrier": {"path": "One step, in the reactant's spin, in which a hydrogen moves from the centre to the ligand, which leaves. No other mechanism was searched, and one may be faster.", "search": "It's the lowest found in 16 tries with the learned potential OrbMol-v2, refined in PBE0-D3(BJ). It was followed downhill to both sides in PBE0-D3(BJ) too.", "check_against_measurements": "A check on 9 measured activation energies (of β-hydride elimination from alkyls of B, Al and Ga, and of the decay of SiH4, Si2H6 and GeH4) missed its marks, as only 5 gave a saddle in PBE0. With ωB97M-V added for such saddles, 9 of the same cases give one, and ωB97M-V is off by a mean of 10 kJ/mol (6.3%), and most on Si2H6, whose saddle lies under its products. Its changes between like molecules are 83% off, and too few are clear for a verdict.", "from_the_separate_reactants_to_the_saddle_without_tunnelling": {"enthalpy_at_298_K_kJ_per_mol": {"ωB97M-V": 292.0, "PBE0-D3(BJ)": 277.7, "r²SCAN-D4": 270.9, "ωB97M(2)": 296.6, "CCSD(T)": 287.7}, "agreement": "The 5 values agree on its sign. They span 26 kJ/mol, or 9% of ωB97M-V's.", "its_parts_kJ_per_mol": {"ωB97M-V electronic energy": 298.6, "spin–orbit shift": 0.0, "PBE0-D3(BJ) zero-point energy": -7.0, "heating to 298 K": 0.4}, "PBE0-D3(BJ)_entropy_at_298_K_J_per_mol_K": 10, "ωB97M-V_Gibbs_energy_at_1_bar_kJ_per_mol": {"298 K": 289, "500 K": 287, "700 K": 286}, "D3(BJ)_dispersion's_part_of_PBE0's_value_kJ_per_mol": -0.4}, "saddle_in_PBE0-D3(BJ)": {"imaginary_wavenumber_cm⁻¹": 1194, "breaking": [{"bond": "Si–H", "length_Å": 1.501, "order": 0.72}, {"bond": "Si–C", "length_Å": 2.265, "order": 0.75}], "forming": [{"bond": "C–H", "length_Å": 1.554, "order": 0.25}], "moving_hydrogen's_intrinsic_charge_e": 0.06, "centre's_intrinsic_charge_e": 0.18, "atoms_Å": "Si 0.000 0.000 0.000; H 0.141 -1.258 0.782; H -1.202 0.779 0.448; H 1.259 0.780 0.129; C -0.560 2.561 1.791; C -0.676 1.060 1.884; H 0.442 2.862 1.485; H -0.769 3.026 2.758; H -1.264 2.982 1.068; H -1.650 0.723 2.240; H 0.091 0.608 2.505"}}, "rates": {"method": "Transition-state theory for this one path, with no tunnelling or recrossing. It's capped where the step or its reverse would outrun the collisions of hard spheres 5 Å across. It's the forward rate alone, in the high-pressure limit, so a small molecule at a reactor's pressure can be far slower, and a surface far faster. The rates aren't checked against measurements, and an error of 10 kJ/mol changes one 8-fold at 300 °C. The methods share their entropies, whose error can be tenfold too, and isn't in the spread.", "200 °C": {"log10_of_the_rate_per_s": {"ωB97M-V": -18.8, "PBE0-D3(BJ)": -17.2, "r²SCAN-D4": -16.4, "ωB97M(2)": -19.3, "CCSD(T)": -18.3}, "spread_across_methods_in_powers_of_ten": 2.8, "in_ωB97M-V": {"set_by": "the saddle", "ΔH_kJ_per_mol": 292, "log10_of_the_prefactor_of_exp(−ΔH/RT)_per_s": 13.5}}, "300 °C": {"log10_of_the_rate_per_s": {"ωB97M-V": -13.1, "PBE0-D3(BJ)": -11.8, "r²SCAN-D4": -11.1, "ωB97M(2)": -13.5, "CCSD(T)": -12.7}, "spread_across_methods_in_powers_of_ten": 2.3, "in_ωB97M-V": {"set_by": "the saddle", "ΔH_kJ_per_mol": 292, "log10_of_the_prefactor_of_exp(−ΔH/RT)_per_s": 13.5}}, "400 °C": {"log10_of_the_rate_per_s": {"ωB97M-V": -9.1, "PBE0-D3(BJ)": -8.0, "r²SCAN-D4": -7.4, "ωB97M(2)": -9.4, "CCSD(T)": -8.7}, "spread_across_methods_in_powers_of_ten": 2.0, "in_ωB97M-V": {"set_by": "the saddle", "ΔH_kJ_per_mol": 291, "log10_of_the_prefactor_of_exp(−ΔH/RT)_per_s": 13.5}}}, "species": [{"species": "SiH3Et", "name": "ethylsilane", "formula": "C2H8Si", "spin": "singlet", "starts_relaxed": {"by the learned potential": 16, "by DFT, until clearly higher": 1}, "in_PBE0-D3(BJ)": {"bonds_to_the_centre": [{"ligand": "H", "count": 3, "distances_Å": {"Si–H": 1.488}, "bond_order": 0.96, "relaxed_force_constant_N_per_m": 279, "ligand's_intrinsic_charge_e": -0.12}, {"ligand": "Et", "count": 1, "distances_Å": {"Si–C": 1.876}, "bond_order": 0.94, "relaxed_force_constant_N_per_m": 280, "ligand's_intrinsic_charge_e": -0.25}], "angles_degrees": {"C–Si–H": [110, 111], "H–Si–H": [108]}, "centre's_charge_e": {"intrinsic": 0.64, "Bader": 2.71}, "dipole_moment_D": 0.91, "highest_filled_level_eV": -8.52, "orbital_gap_eV": 8.33, "zero_point_energy_kJ_per_mol": 235.7, "entropy_at_298_K_J_per_mol_K": 298, "strongest_harmonic_infrared_bands_[cm⁻¹,km/mol]": [[927, 214], [947, 87], [2207, 324], [3044, 42], [3115, 53]], "atoms_Å": "Si 0.000 0.000 0.000; H -0.022 -1.481 0.143; H -0.928 0.381 -1.100; H 1.374 0.415 -0.393; C -0.495 2.368 1.500; C -0.503 0.845 1.597; H 0.498 2.746 1.245; H -0.791 2.833 2.443; H -1.184 2.722 0.729; H -1.497 0.484 1.876; H 0.174 0.509 2.389"}}, {"species": "SiH2", "name": "silylene", "formula": "H2Si", "spin": "singlet", "spins_tried": ["singlet", "triplet"], "starts_relaxed": {"by the learned potential": 14, "by DFT, until clearly higher": 6}, "in_PBE0-D3(BJ)": {"bonds_to_the_centre": [{"ligand": "H", "count": 2, "distances_Å": {"Si–H": 1.525}, "bond_order": 0.98, "relaxed_force_constant_N_per_m": 239, "ligand's_intrinsic_charge_e": -0.12}], "angles_degrees": {"H–Si–H": [91]}, "centre's_charge_e": {"intrinsic": 0.23, "Bader": 1.36}, "dipole_moment_D": 0.16, "highest_filled_level_eV": -6.89, "orbital_gap_eV": 3.77, "zero_point_energy_kJ_per_mol": 30.5, "entropy_at_298_K_J_per_mol_K": 208, "strongest_harmonic_infrared_bands_[cm⁻¹,km/mol]": [[1009, 74], [2042, 479]], "atoms_Å": "Si 0.000 0.000 0.000; H -1.239 -0.856 0.246; H 0.580 -1.053 -0.939"}}, {"species": "C2H6", "name": "ethane", "formula": "C2H6", "smiles": "CC", "spin": "singlet"}], "run_times": ["search over shapes, conformers and spins, with the learned potential OrbMol-v2, 3 runs (3 to 11 atoms): 11 to 23 s each on 4 vCPUs (AMD EPYC, Intel Xeon).", "PBE0-D3(BJ) relaxations and vibrations, in the DFT code, 3 runs (3 to 11 atoms): 12 to 23 s each on 4 vCPUs (AMD EPYC, Intel Xeon).", "single points in four functionals, with PBE0's charges and bond orders, in the DFT code, 4 runs (3 to 11 atoms): 11 to 53 s each on 4 vCPUs (AMD EPYC).", "CCSD(T) in a triple-zeta basis, and MP2 in a quadruple-zeta one, in the DFT code, 2 runs (11 atoms): 12 to 28 s each on 8 vCPUs (AMD EPYC).", "CCSD(T) in a triple-zeta basis, and MP2 in a quadruple-zeta one, in the DFT code, 2 runs (3 to 8 atoms): 5 to 8 s each on 4 vCPUs (AMD EPYC).", "search for the saddle point, with the learned potential OrbMol-v2 (11 atoms): 68 s on 4 vCPUs (AMD EPYC).", "PBE0-D3(BJ) saddle search and vibrations, in the DFT code (11 atoms): 82 s on 4 vCPUs (AMD EPYC)."]}